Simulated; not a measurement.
{"formula": "Ba2Ag3InBi4", "space_group": "P-4m2", "property": "orbital make-up of the electronic states", "method": {"name": "r²SCAN+rVV10, with Löwdin's projections of the states", "program": "our DFT code", "known_error": "In our tests on 61 crystals, our DFT code and VASP agreed within 0.05 eV on a centre and 1 point on a share nine times in ten, but another choice of orbitals often changes a share by 10 to 60% of itself, and typically moves a centre by 0.1 eV, or by 0.3 for an early metal's d and 0.7 for a metal's p."}, "notes": ["Our DFT code projects the states on free atoms' orbitals, made orthogonal by Löwdin's method, and our own script averages over energy, so counts and shares are approximate.", "A shell's centre is the mean energy of the middle 80% of its filled states, over all its element's atoms, and its marks are the means around their 10% and 90% points. Its count includes its share of the bonds, so a formally empty shell has one too.", "Energies are from the Fermi level, and states are counted down to −12 eV, or −17 for Ba 5p, In 5s, In 5p, Bi 6s and Bi 6p. A shell may have gaps between its marks, so its centre is a mean and needn't be a level. Weight in a distant band can pull a mark far out, and the centre too.", "Densities of states are of both spins, and are converged to about 5%, except beside narrow peaks and in dips. Those at the Fermi level are averaged over about 0.1 eV, so beside a steep edge they take in its tail.", "The rest of the states lies in shells that aren't named, such as most elements' outer s, or in no orbital, as between the atoms. Most metals' empty p shells aren't projected on, so their neighbours' counts and shares take in part of that weight.", "The empty d shell of Ba is projected on for the shares, and not for the counts.", "The d shell of Ba is wide enough to take in part of the neighbours' states, so its weight at the Fermi level can be too high.", "These states are calculated without spin–orbit coupling, which would split Ba 5p, Bi 6p and In 5p."], "values": {"filled_shells": {"Ba 5p": {"electrons_per_atom": 6.0, "centre_eV": -14.47, "lower_mark_eV": -14.5, "upper_mark_eV": -14.3}, "Ag 4d": {"electrons_per_atom": 9.9, "centre_eV": -5.04, "lower_mark_eV": -5.6, "upper_mark_eV": -4.1}, "In 5s": {"electrons_per_atom": 1.4, "centre_eV": -5.43, "lower_mark_eV": -9.4, "upper_mark_eV": -1.0}, "In 5p": {"electrons_per_atom": 2.0, "centre_eV": null, "lower_mark_eV": null, "upper_mark_eV": -1.0}, "Bi 6s": {"electrons_per_atom": 1.8, "centre_eV": -11.18, "lower_mark_eV": -12.0, "upper_mark_eV": -6.5}, "Bi 6p": {"electrons_per_atom": 3.9, "centre_eV": -2.75, "lower_mark_eV": -5.7, "upper_mark_eV": -0.7}}, "states_at_the_fermi_level_per_eV_per_atom": 0.23, "mean_states_per_eV_per_atom_in_ranges_from_the_fermi_level": {"−1.5 to 0 eV": 0.39, "−0.3 to 0 eV": 0.27, "0 to 0.3 eV": 0.24, "0 to 1.5 eV": 0.4}, "shares_at_the_fermi_level_percent": {"Bi 6p": 50, "Ba 5d": 14, "In 5s": 9, "In 5p": 8, "Bi 6s": 6, "Ag 4d": 4, "the rest": 9}, "states_at_the_fermi_level_per_eV_per_atom_of_its_element": {"Ba 5d": 0.16, "Ag 4d": 0.033, "In 5s": 0.21, "In 5p": 0.18, "Bi 6s": 0.031, "Bi 6p": 0.28}}, "structure": {"cell": {"a": 5.084, "c": 11.666}, "sites": [["Ba", "2g", 0, 0.5, 0.2552], ["Ag", "1a", 0, 0, 0], ["Ag", "2g", 0, 0.5, 0.6237], ["In", "1b", 0.5, 0.5, 0], ["Bi", "1c", 0.5, 0.5, 0.5], ["Bi", "1d", 0, 0, 0.5], ["Bi", "2g", 0, 0.5, 0.8639]], "relaxed_in": "r²SCAN+rVV10", "starting_structure": "a calculated one from the Alexandria database"}, "ground_state": {"method": "r²SCAN+rVV10", "program": "our DFT code", "energy_above_hull_meV_per_atom": 52, "magnetic_order": "none"}, "notes_on_the_results": {"notes": ["Part of In 5p lies far down, among the s bands, which pull its lower mark down to −11.5 eV, and can pull its centre too, which comes out at −4.17 eV, so neither is given as a value.", "Within 1.5 eV of the Fermi level the density of states, per eV and atom and averaged over about 0.1 eV, is highest (0.77) at +1.25 eV. Within 1.5 eV of the Fermi level it is lowest (0.21) at +0.50 eV."]}, "run_times": {"this_property": ["Our DFT code, r²SCAN+rVV10 single point with density of states, 2 runs (10 atoms, 147 k-points, 1,014-point k-mesh for the density of states): 26 to 60 s each on 16 vCPUs.", "Of these, the runs added for the analysis of the shells (methods run: r²SCAN+rVV10) used 6.9 vCPU-minutes.", "Of these, the runs added for the analysis of the Fermi level (methods run: r²SCAN+rVV10) used 16 vCPU-minutes.", "A calculation may also rest on runs that weren't added for it."]}}